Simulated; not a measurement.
{"series": "Guests making the same hops into vacancies of amorphous Co₈₉Zr₁₁: hop 4, between sites of Co", "what_changes": "the guest", "about": "These values are gathered from the members' own records, and the series may have further members that aren't given here. A pair of members is compared in the methods that have both. The methods disagree on it if two put it in opposite orders, each by more than any stated margin, and it's otherwise too close to tell if one is within that margin. Signs are counted likewise. A percentage is null where the mean size is within the margin. Agreement between methods doesn't show that they're right.", "quantities": [{"quantity": "the hop's barrier, in eV", "methods_and_checks": ["Plane-wave PAW DFT, on paths that a learned potential proposed, in cells of 100 to 120 atoms that learned potentials quenched. The other methods are single points on them, and PBEsol's and RPBE's are scaled to their own volumes. This missed its check. In 14 cases in glasses of metals alone, changes between guests in the main method's mean activation over the host's own atom were set against those in measured activation energies of diffusion (Hahn et al., 1987; Dörner and Mehrer, 1991; Sharma et al., 1994; Faupel et al., 2003). They were off by a mean of 0.28 eV, or 99% of their measured size, and 3 of the 6 over 0.3 eV had the right sign. No barrier, binding, substitution energy or vacancy's energy was checked by itself. Sites differ, and one guest's barriers in one host scatter by a median 60% of their mean."], "members": [{"member": "Co"}, {"member": "Au"}]}]}